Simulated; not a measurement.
{"formula": "La3Ga4AmO12", "space_group": "Pm", "property": "band gap", "method": {"name": "HSE06, without phonons or spin–orbit coupling", "program": "our DFT code", "known_error": "We have no test on such magnets, and in our tests on four magnetic dioxides of actinides HSE06 missed the measured gap by 0.3 eV on average."}, "notes": ["Whether the gap is direct is left open, since the calculated cell is nearly 2 copies of a smaller one, whose bands it folds together.", "With americium this gap may depend on the code: in our one test, of its diiodide, VASP's was 0.4 eV narrower than our DFT code's.", "Spin–orbit coupling, which is left out, splits a partly filled f shell, and may change this gap markedly.", "The remaining notes are on the crystal's structure and ground state.", "Nearly all the compounds of Am from which the hull is built are copies of like elements' compounds, so a missing competing phase is likelier than usual.", "A partly filled 5f shell has several states in r²SCAN, and a calculation can end in one that is up to 0.1 eV per atom above the lowest, with another gap and another ranking of the magnetic orders. In our tests against measurement, r²SCAN bound trivalent americium too weakly, by about 0.8 eV for each Am atom, and tetravalent by 0.4. So it can make americium divalent where it really isn't.", "The ground state's moments on americium are the spins alone, without the orbital moments that spin–orbit coupling brings. In trivalent americium, the usual kind, the orbital moment cancels the spin, so americium may really have no moment.", "r²SCAN puts the filled 5f levels of americium too high and the empty ones too low, so the real gap may be much wider than r²SCAN's, as it was by 1.5 to 2 eV in our tests of three dioxides.", "r²SCAN can choose the wrong magnetic order, or give one to a crystal that really has none."], "caution": "The crystal's structure or ground state is in some doubt; see the notes after the results.", "values": {"band_gap_eV": 3.32, "gap_type": null, "least_direct_gap_eV": null, "band_gap_with_spin_orbit_eV": null}, "structure": {"cell": {"a": 5.498, "b": 7.79, "c": 5.488, "beta": 90.41}, "sites": [["La", "1a", 0, 0, 0], ["La", "1a", 0.4976, 0, 0.4887], ["La", "1b", 0.553, 0.5, 0.4991], ["Ga", "2c", 0.0258, 0.2515, 0.4942], ["Ga", "2c", 0.528, 0.2514, 0.9946], ["Am", "1b", 0.06, 0.5, 0.9896], ["O", "1a", 0.0372, 0, 0.5599], ["O", "1a", 0.5363, 0, 0.9276], ["O", "1b", 0.013, 0.5, 0.4176], ["O", "1b", 0.5136, 0.5, 0.0598], ["O", "2c", 0.2416, 0.2187, 0.2102], ["O", "2c", 0.3094, 0.2868, 0.7123], ["O", "2c", 0.741, 0.2129, 0.2796], ["O", "2c", 0.8153, 0.2889, 0.7819]], "relaxed_in": "r²SCAN", "starting_structure": "a guess, made by putting other elements into another crystal's structure, with its cell estimated from like compounds, by learned potentials and a fit to DFT's volumes"}, "ground_state": {"method": "r²SCAN", "program": "our DFT code", "energy_above_hull_meV_per_atom": 13, "band_gap_eV": 0.66, "band_gap_with_spin_orbit_eV": 0.52, "magnetic_order": "ferromagnetic", "kind_of_order_is_decided_in_this_method": false}, "notes_on_the_results": {"notes": ["HSE06 with spin–orbit coupling isn't set up here for magnets. The change that the coupling makes in r²SCAN would leave a gap of 3.18 eV, but what it does to this partly filled shell there needn't hold in HSE06.", "The remaining notes are on the crystal's structure and ground state.", "The magnetic order is undecided, since the lowest states are too close to rank with confidence."]}, "run_times": {"this_property": ["Our DFT code, HSE06 single point, 2 runs (20 atoms, 32 k-points, spin-polarised): 4.1 to 5.4 min each on 16 vCPUs (Intel Xeon).", "Our DFT code, PBEsol+U single point, 2 runs (20 atoms, 12 k-points, spin-polarised): 15 to 55 s each on 4 vCPUs (Intel Xeon).", "Our DFT code, PBEsol+U search for the lowest filling of the orbitals (20 atoms, 12 k-points, spin-polarised, light settings): 1.9 min on 4 vCPUs (Intel Xeon).", "Together these used 2.7 vCPU-hours."]}}